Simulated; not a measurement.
{"formula": "SrCoOSe", "space_group": "P6_3mc", "property": "band gap and magnetic moments under pressure", "method": {"name": "r²SCAN, from cells of slightly less and more volume with the shape and atoms relaxed, at 0 K", "program": "dft", "known_error": "In our tests of r²SCAN on nine mostly stiff crystals without moments, the gap's dE/d ln V was on average 1.0 eV from the measured one and its dE/dP 7 meV per GPa, though a soft crystal's error per GPa can be many times that, and those tests say nothing of a magnet's slopes."}, "notes": ["The remaining notes are on the crystal's structure and ground state.", "r²SCAN can choose the wrong magnetic order, or give one to a crystal that really has none.", "r²SCAN puts the magnetic metals Cr, Fe and Co too low in energy beside many of their compounds, so this crystal's energy above the hull may be too high."], "caution": "The crystal's structure or ground state is in some doubt; see the notes after the results.", "values": {"gap_slope_with_pressure_meV_per_GPa": -24.5, "gap_slope_with_log_volume_eV": 1.54, "least_direct_gap_slope_with_log_volume_eV": 1.34, "log_moment_slope_with_log_volume": 0.18, "hydrostatic_bulk_modulus_GPa": 62.7}, "structure": {"cell": {"a": 4.02, "c": 11.441}, "sites": [["Sr", "2b", "1/3", "2/3", 0], ["Co", "2a", 0, 0, 0.2243], ["O", "2a", 0, 0, 0.0633], ["Se", "2b", "1/3", "2/3", 0.2966]], "relaxed_in": "r²SCAN", "starting_structure": "a calculated one from the Alexandria database"}, "ground_state": {"method": "r²SCAN", "program": "dft", "energy_above_hull_meV_per_atom": 23, "band_gap_eV": 1.34, "magnetic_order": "antiferromagnetic"}, "notes_on_the_results": {"notes": ["With 2% less and more volume (steps of 0.02 in ln V), and the shape and atoms relaxed, in the same magnetic order, the pressure changes by +1.31 and −1.20 GPa, which is a bulk modulus of 62.7 GPa. Each 1% of volume changes a by 0.25% and c by 0.49%.", "The r²SCAN gap changes by −31 meV when squeezed and by +30 meV when stretched, so dE/d ln V is 1.54 eV and dE/dP is −24.5 meV per GPa.", "The least direct gap changes by −27 meV when squeezed and by +26 meV when stretched, so its dE/d ln V is 1.34 eV and its dE/dP is −21.3 meV per GPa.", "The integral of the spin density's size, which is 0.70 μB per atom, changes by −0.38% when squeezed and by +0.34% when stretched, so d ln m/d ln V is 0.18.", "The remaining notes are on the crystal's structure and ground state.", "A non-collinear magnetic order, of which none was calculated, is likely to be lower.", "In its magnetic order, a distortion shifts atoms by up to 0.01 Å, which is averaged out in the structure that is given.", "Without a U, the gap in r²SCAN of a compound with moments on an open d shell can be several times too narrow."]}, "run_times": {"this_property": ["r²SCAN relaxation in a fixed cell, 6 runs (32 atoms, 72 k-points, spin-polarised): from 59 s (1 step) to 2.5 min (5 steps) on 16 vCPUs (AMD EPYC), summing to 9.4 min.", "r²SCAN single point with band energies, 3 runs (32 atoms, 72 k-points, bands at 36 k-points, spin-polarised): 1.7 to 1.8 min each on 16 vCPUs (AMD EPYC), summing to 5.2 min.", "Together these used 3.9 vCPU-hours."]}}